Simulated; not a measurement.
{"formula": "CaAgZnF6", "space_group": "P4_2nm", "property": "relaxed structure and formation energy", "method": {"name": "r²SCAN", "program": "dft", "known_error": "On oxides and halides in our tests, it missed measured formation enthalpies by 0.07 eV per atom and volumes by 1% on average. Its competing phases and elements may have used one too. Put on one zero, their energies agreed within 0.13 meV per atom in nine of ten, but about one magnetic run in fifty ended in another state."}, "notes": ["A learned potential took the relaxation's first steps, and DFT finished it. No distortion of lower symmetry was looked for, except any that an order of spins or orbitals brings, so the crystal may be unstable against one.", "The hull is built from a list of measured and predicted phases of these elements, in the same method. Most of those were relaxed by a learned potential and then loosely by DFT, which in a few left the potential's cell as it was.", "In our tests the cohesive energies of 22 transition metals missed by 0.4 eV per atom on average, and a compound carries its elements' errors in proportion.", "A label such as F1 counts that element's sites, in the structure's order.", "The formation energy is relative to fcc Ag, fcc Ca, hcp Zn and F₂ molecules.", "Our list of phases has no other structure of this formula, so none was compared.", "Its gap is called direct or indirect in the zone of the magnetic cell, which is twice as large as the crystal's primitive cell and folds its bands.", "r²SCAN can choose the wrong magnetic order, or give one to a crystal that really has none."], "caution": "Some of these results are doubtful; see the notes after them.", "structure": {"cell": {"a": 4.909, "c": 10.37}, "sites": [["Ag", "2a", 0, 0, 0], ["Ca", "2a", 0, 0, 0.3291], ["Zn", "2a", 0, 0, 0.6667], ["F", "4c", 0.1862, 0.1862, 0.8161], ["F", "4c", 0.1974, 0.1974, 0.5089], ["F", "4c", 0.2163, 0.2163, 0.166]], "relaxed_in": "r²SCAN", "before_relaxation": {"source": "a calculated one from the Alexandria database", "space_group": "P4_2nm", "cell": {"a": 5.014, "c": 10.46}, "sites": [["Ag", "2a", 0, 0, 0], ["Ca", "2a", 0, 0, 0.3293], ["Zn", "2a", 0, 0, 0.6666], ["F", "4c", 0.1872, 0.1872, 0.8167], ["F", "4c", 0.1934, 0.1934, 0.5094], ["F", "4c", 0.2154, 0.2154, 0.1666]]}}, "values": {"formation_energy_eV_per_atom": -2.653, "energy_above_hull_meV_per_atom": 75, "cohesive_energy_eV_per_atom": 3.95, "band_gap_eV": 0.71, "gap_is_direct": true, "least_direct_gap_eV": 0.71, "density_g_per_cm3": 4.35, "volume_Å3_per_atom": 13.88, "magnetic_order": "antiferromagnetic", "kind_of_order_is_decided_in_this_method": true, "net_moment_μB_per_formula_unit": 0.0, "dimensions_of_bonding": 3, "is_polar": true, "nearest_neighbours_Å": {"Zn–F": 1.97, "Ag–F": 2.1, "Ca–F": 2.18}, "neighbours": {"Ag": "6 F (2 at 2.10, 2 at 2.28 and 2 at 2.30 Å) [AgF₆ octahedron, angles 68 to 105°]", "Ca": "6 F (2 at 2.18, 2 at 2.26 and 2 at 2.31 Å) [CaF₆ octahedron, angles 73 to 102°]", "Zn": "6 F (2 at 1.97, 2 at 2.02 and 2 at 2.13 Å) [ZnF₆ octahedron, angles 80 to 100°]", "F1": "1 Zn at 2.02 Å, 1 Ca at 2.18 Å and 1 Ag at 2.30 Å", "F2": "1 Ag at 2.10 Å, 1 Zn at 2.13 Å and 1 Ca at 2.31 Å", "F3": "1 Zn at 1.97 Å, 1 Ca at 2.26 Å and 1 Ag at 2.28 Å"}, "shortest_distances_of_other_pairs_Å": {"Ag–Ca": 3.41, "Ag–Zn": 3.46, "Ca–Zn": 3.5}, "lowest_mixture_of_other_formulas": [{"formula": "CaAgF4", "space_group": "I4/mcm", "share_of_atoms": 0.667, "formation_energy_eV_per_atom": -2.798, "structure_is_by_analogy": true}, {"formula": "ZnF2", "space_group": "P4_2/mnm", "share_of_atoms": 0.333, "formation_energy_eV_per_atom": -2.591, "structure_is_from": "the Materials Project"}], "energy_above_that_mixture_meV_per_atom": 75}, "notes_on_the_results": {"notes": ["Through its 6 F, Ag shares edges with 1 Ca and 1 Zn, and corners with 4 Ca and 4 Zn. Through its 6 F, Ca shares edges with 1 Ag and 1 Zn, and corners with 4 Ag and 4 Zn. Through its 6 F, Zn shares edges with 1 Ag and 1 Ca, and corners with 4 Ag and 4 Ca.", "Without a U, the gap in r²SCAN of a compound with moments on an open d shell can be several times too narrow."]}, "run_times": {"relaxation_and_ground_state": ["The learned potential PET-MAD, first guess at the structure, which DFT may not use (18 atoms): 9 s on 4 vCPUs (Intel Xeon).", "r²SCAN single point, 6 runs (18 atoms): from 14 s (72 k-points, light settings) to 39 s (144 k-points, spin-polarised) on 4 vCPUs, summing to 2.7 min.", "r²SCAN single point, 7 runs (36 atoms, spin-polarised): from 14 s (36 k-points, light settings) to 51 s (72 k-points) on 16 vCPUs (AMD EPYC), summing to 2.9 min.", "r²SCAN relaxation (18 atoms, 72 k-points, spin-polarised, 6 steps): 16 s on 16 vCPUs (AMD EPYC).", "r²SCAN single point with band energies, 3 runs (36 atoms, 72 k-points, spin-polarised): from 67 s (bands at 15 k-points) to 2.8 min (bands at 94 k-points) on 16 vCPUs (AMD EPYC), summing to 5.3 min.", "Together these used 2.5 vCPU-hours."]}}